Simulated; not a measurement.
{"formula": "Li3TiV2O6", "space_group": "P-1", "property": "relaxed structure and formation energy", "method": {"name": "r²SCAN+U (U = 1.4 eV on Ti and 1 eV on V)", "program": "dft", "known_error": "On oxides and halides with a U in our tests, it missed measured formation enthalpies by 0.03 eV per atom and volumes by 1% on average. Its competing phases and elements may have used any of our builds. Put on one zero, their energies agreed within 0.13 meV per atom in nine of ten, but about one magnetic run in fifty ended in another state."}, "notes": ["A learned potential took the relaxation's first steps, and DFT finished it. No distortion of lower symmetry was looked for, except any that an order of spins or orbitals brings, so the crystal may be unstable against one.", "The hull is built from a list of measured and predicted phases of these elements, in the same method. Most of those were relaxed by a learned potential and then loosely by DFT, which in a few left the potential's cell as it was.", "The energies of the metals with a U, and of O₂, F₂ and Cl₂, each have a shift that is fitted to measured formation enthalpies.", "A label such as Li1 counts that element's sites, in the structure's order.", "The crystal's structure is within 0.1 Å of space group C2/m.", "The formation energy is relative to bcc Li, Ti's fitted energy, V's fitted energy and O₂'s fitted energy.", "The relaxed crystal is itself among the listed phases, one from the Materials Project.", "Its gap is called direct or indirect in the zone of the magnetic cell, which is twice as large as the crystal's primitive cell and folds its bands.", "In our tests on oxides, the gap in r²SCAN with a U missed measured ones by 0.5 eV on average, and was about as often too wide as too narrow.", "r²SCAN+U can choose the wrong magnetic order, or give one to a crystal that really has none.", "With a U, an order of the d orbitals can distort a crystal far more than it really does."], "caution": "Some of these results are doubtful; see the notes after them.", "structure": {"cell": {"a": 2.943, "b": 5.972, "c": 6.548, "alpha": 75.39, "beta": 77.04, "gamma": 89.36}, "sites": [["Li", "1a", 0, 0, 0], ["Li", "2i", 0.3283, 0.6672, 0.3393], ["Ti", "1c", 0, 0.5, 0], ["V", "2i", 0.3409, 0.1552, 0.344], ["O", "2i", 0.1451, 0.5889, 0.6838], ["O", "2i", 0.1638, 0.0813, 0.6691], ["O", "2i", 0.4986, 0.2729, 0.0055]], "relaxed_in": "r²SCAN+U (U = 1.4 eV on Ti and 1 eV on V)", "before_relaxation": {"source": "a calculated one from the Materials Project", "space_group": "Cm", "cell": {"a": 12.984, "b": 2.987, "c": 6.062, "beta": 104.6}, "sites": [["Li", "2a", 0, 0, 0], ["Li", "2a", 0.3303, 0, 0.6624], ["Li", "2a", 0.6629, 0, 0.3405], ["Ti", "2a", 0.3274, 0, 0.1594], ["V", "2a", 0.0019, 0, 0.5084], ["V", "2a", 0.664, 0, 0.8354], ["O", "2a", 0.1611, 0, 0.5859], ["O", "2a", 0.1733, 0, 0.0925], ["O", "2a", 0.4881, 0, 0.2612], ["O", "2a", 0.4964, 0, 0.7407], ["O", "2a", 0.8322, 0, 0.9401], ["O", "2a", 0.8353, 0, 0.3927]]}}, "values": {"formation_energy_eV_per_atom": -2.618, "energy_above_hull_meV_per_atom": 11, "band_gap_eV": 0.32, "gap_is_direct": false, "least_direct_gap_eV": 0.4, "density_g_per_cm3": 4.08, "volume_Å3_per_atom": 9.03, "magnetic_order": "antiferromagnetic", "kind_of_order_is_decided_in_this_method": true, "net_moment_μB_per_formula_unit": 0.0, "dimensions_of_bonding": 3, "is_polar": false, "nearest_neighbours_Å": {"Ti–O": 1.95, "V–O": 2.01, "Li–O": 2.04}, "neighbours": {"Li1 and Li2": "6 O at 2.04 to 2.22 Å [LiO₆ octahedron, angles 82 to 96°]", "Ti": "6 O (2 at 1.95, 2 at 1.99 and 2 at 2.00 Å) [TiO₆ octahedron, angles 85 to 95°]", "V": "6 O at 2.01 to 2.11 Å and 1 V at 2.72 Å [VO₆ octahedron, angles 82 to 95°]", "O1": "1 Ti at 1.95 Å, 2 V at 2.08 and 2.11 Å and 3 Li (1 at 2.13, 1 at 2.14 and 1 at 2.17 Å)", "O2": "3 V (1 at 2.01, 1 at 2.02 and 1 at 2.09 Å) and 3 Li (1 at 2.04, 1 at 2.07 and 1 at 2.11 Å)", "O3": "2 Ti at 1.99 and 2.00 Å, 1 V at 2.09 Å and 3 Li (1 at 2.14, 1 at 2.19 and 1 at 2.22 Å)"}, "shortest_distances_of_other_pairs_Å": {"Li–Li": 2.87, "Li–V": 2.9, "Ti–Ti": 2.94, "Ti–V": 2.98, "Li–Ti": 2.99}, "lowest_mixture_of_other_formulas": [{"formula": "Li4Ti2V3O9", "space_group": "P1", "share_of_atoms": 0.5, "formation_energy_eV_per_atom": -2.646, "structure_is_from": "our own calculations"}, {"formula": "LiVO2", "space_group": "R-3m", "share_of_atoms": 0.333, "formation_energy_eV_per_atom": -2.481, "structure_is_from": "the Materials Project"}, {"formula": "Li2TiO3", "space_group": "C2/c", "share_of_atoms": 0.167, "formation_energy_eV_per_atom": -2.877, "structure_is_from": "the Materials Project"}], "energy_above_that_mixture_meV_per_atom": 11}, "notes_on_the_results": {"notes": ["The crystal's relaxation began in space group Cm with 12 atoms in the primitive cell, and didn't keep that symmetry.", "Through its 6 O, Li1 shares edges with 6 Li, 2 Ti and 4 V, and corners with 4 Ti and 2 V. Through its 6 O, Li2 shares edges with 6 Li, 2 Ti and 4 V, and corners with 1 Ti and 5 V. Through its 6 O, Ti shares edges with 6 Li, 2 Ti and 4 V, and corners with 6 Li. Through its 6 O, V shares edges with 6 Li, 2 Ti and 4 V, and corners with 6 Li.", "Another structure of this formula, one from the Materials Project in space group C2/m too, with much the same sites, lies 7 meV per atom above the crystal.", "Against the structure on which the magnetic orders were first compared, the lowest one's relaxation strains the crystal by up to 2.9% and shifts atoms by up to 0.11 Å.", "Occupations of the d shells' natural orbitals, out of 1 for each spin, with U = 1.4 eV on Ti and 1 eV on V: Ti, 0.30, 0.28, 0.19, 0.18, 0.17 in both spins; V, majority 0.97, 0.93, 0.55, 0.23, 0.20 and minority 0.19, 0.18, 0.09 × 2, 0.08.", "The electrons with a U may settle in several states, and this is the lowest that a search found in this cell. The orbitals with a U have less symmetry than the starting structure, and the atoms were free to follow."]}, "run_times": {"relaxation_and_ground_state": ["r²SCAN+U single point, 2 runs (12 atoms, 96 k-points, spin-polarised): 15 to 18 s each on 4 vCPUs (Intel Xeon 6975P-C).", "r²SCAN+U search for the lowest filling of the orbitals, 3 runs (spin-polarised, light settings): from 43 s (24 atoms, 18 k-points) to 3.6 min (12 atoms, 30 k-points) on 4 vCPUs (Intel Xeon), summing to 6.2 min.", "r²SCAN+U relaxation, 3 runs (spin-polarised): from 38 s (12 atoms, 972 k-points, 2 steps) to 1.8 min (24 atoms, 100 k-points, 14 steps) on 16 vCPUs, summing to 3.2 min.", "r²SCAN+U relaxation, 2 runs (24 atoms, spin-polarised): 5 s (180 k-points, 2 steps) and 8 s (225 k-points, 11 steps) on one H100 GPU.", "r²SCAN+U single point, 3 runs (12 atoms): from 14 s (288 k-points, light settings) to 44 s (96 k-points, spin-polarised) on 4 vCPUs (Intel Xeon), summing to 89 s.", "r²SCAN+U single point, 33 runs (spin-polarised): from 9 s (24 atoms, 144 k-points, light settings) to 3.5 min (24 atoms, 486 k-points) on 16 vCPUs, summing to 23 min.", "r²SCAN+U relaxation, 9 runs (spin-polarised): from 71 s (12 atoms, 405 k-points, 9 steps) to 4.9 min (24 atoms, 192 k-points, 16 steps) on 16 vCPUs, summing to 26 min.", "r²SCAN+U single point with band energies, 2 runs (24 atoms, 200 k-points, spin-polarised): 76 s (bands at 29 k-points) and 2.3 min (bands at 294 k-points) on 16 vCPUs (Intel Xeon).", "Together these used 15 vCPU-hours and 13 s of an H100."]}}